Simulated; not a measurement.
{"material": "amorphous Si₄₉H₂₄N₁₅C₁₂ at 2.322 g/cm³", "family": "covalent amorphous films", "design": {"base": "Si", "second": "N", "second_percent": 15, "third": "C", "third_percent": 12, "fourth": "H", "fourth_percent": 24, "packing": 96}, "nominal_atomic_percent": {"C": 12.0, "H": 24.0, "N": 15.0, "Si": 49.0}, "method": "One cell of this glass, which learned potentials quenched from the melt and DFT then relaxed. One cell's values scatter about the glass's. Springs hindered gas molecules from forming while it was hot, and where there is Si they also hinder any O from bonding to C or H. The density is an input. So fast a quench leaves far more dangling bonds than a real film has, and the composition may really crystallise or unmix. VASP then calculated the cells in r²SCAN+rVV10 at one k-point, without spin. A cell counts as relaxed if no force is over 0.15 eV/Å. A learned potential proposes how the ions follow a strain or a field, and directions in which it slides are pinned. That can leave one cell's modulus a fifth too high. The moduli are Voigt's averages, an upper bound. Neighbours are counted within 0.4 Å of the sum of their covalent radii but not across four-membered rings, and their means are over the atoms other than hydrogen. The mean bond length averages each kind of bond's median, and leaves out bonds to hydrogen. The formation energy is from the elements' crystals and molecules, whose runs had their own cutoff and k-meshes, with no correction. The electrons' responses are plain r²SCAN's. The spectrum is of independent electrons on a finer mesh, with the empty bands raised by HSE06's shift. The index is at 633 nm, from ε∞ in a finite field, with that spectrum's dispersion. A defect's absorption can pull a cell's index below √ε∞.", "check_against_measurements": {"summary": "Against measurements on deposited films, at their measured densities, this method's mean error, and its root-mean-square error in a change, were: Young's modulus 15% high and 31% (9 cases, and 4 with no value); index 31% high and 76% (10 cases, and 7 with no value); dielectric constant κ 4% low and 23% (13 cases, and 1 with no value). Over amorphous materials of all sorts, they were 1% high and 2% for 50 bond lengths, and 1% high and 13% for 53 coordination numbers. The index did no better than predicting no change. No formation energy or thermal conductivity was compared.", "properties": {"Young's modulus": {"bar": "missed, with an error in a change of 31%, against a bar of 22% and 143% for predicting no change", "least_change_taken_as_resolved": "37%"}, "dielectric constant κ": {"bar": "missed, with an error in a change of 23%, against a bar of 15% and 40% for predicting no change", "least_change_taken_as_resolved": "27%"}, "mean bond length": {"bar": "missed, with an error in a change of 2.7% among films, against a bar of 2% and 22% for predicting no change", "least_change_taken_as_resolved": "4%"}, "mean coordination number": {"bar": "missed, with an error in a change of 13% (15% among films), against a bar of 10% and 69% for predicting no change", "least_change_taken_as_resolved": "17%"}}, "failed": {"refractive index": "an error in a change of 76%, against a bar of 3.5% and 18% for predicting no change"}}, "atoms_in_the_cell": {"C": 15, "H": 30, "N": 18, "Si": 60}, "density_g_per_cm3": 2.322, "youngs_modulus_gpa": 127.816, "mean_coordination": 3.785, "mean_bond_length_angstrom": 2.053, "formation_energy_ev_per_atom": -0.138, "pressure_gpa": 0.903, "bulk_modulus_gpa": 81.461, "shear_modulus_gpa": 51.601, "failures": [], "structure_from_the_learned_potential": {"cubic_cell_side_angstrom": 11.538, "positions_angstrom": {"C": [[1.904, 0.338, 2.128], [0.543, 10.628, 9.849], [2.553, 6.868, 0.565], [3.849, 0.179, 5.546], [3.633, 9.43, 2.653], [2.206, 11.404, 3.354], [3.523, 6.042, 11.204], [1.644, 11.156, 0.864], [2.06, 10.89, 9.442], [4.56, 5.234, 0.447], [1.188, 2.086, 11.018], [0.925, 0.631, 6.051], [2.384, 2.833, 4.828], [2.617, 9.965, 3.669], [1.445, 2.779, 9.637]], "H": [[4.483, 10.111, 2.553], [4.082, 0.474, 6.566], [3.838, 9.836, 11.287], [5.007, 0.26, 8.23], [11.32, 9.223, 1.047], [4.624, 7.589, 6.702], [11.171, 2.586, 3.589], [2.706, 7.938, 0.423], [0.582, 9.765, 10.536], [2.944, 5.278, 10.681], [10.8, 11.355, 2.755], [2.139, 0.308, 8.915], [3.921, 0.666, 11.106], [9.617, 3.991, 11.382], [8.904, 9.645, 9.737], [0.301, 1.529, 6.113], [3.803, 2.796, 11.442], [1.803, 1.417, 2.078], [4.034, 8.459, 2.943], [2.189, 1.8, 11.36], [1.52, 3.115, 5.442], [1.388, 10.117, 1.071], [0.927, 2.266, 8.822], [3.397, 6.667, 4.278], [4.665, 0.457, 4.879], [3.213, 9.319, 1.662], [2.514, 2.736, 9.407], [1.342, 0.489, 7.05], [2.818, 6.681, 1.612], [5.062, 5.836, 1.209]], "N": [[2.779, 8.117, 9.315], [2.6, 9.476, 6.835], [10.337, 10.736, 7.258], [1.551, 5.812, 8.868], [10.773, 4.518, 9.053], [1.655, 6.831, 6.237], [9.509, 8.944, 9.264], [8.94, 6.252, 10.296], [0.343, 9.239, 5.4], [9.031, 8.38, 0.373], [0.053, 7.426, 10.626], [5.129, 4.05, 9.326], [0.338, 8.416, 8.083], [2.274, 3.62, 1.807], [1.231, 5.338, 3.814], [11.298, 6.701, 1.796], [0.652, 4.818, 11.409], [3.314, 4.595, 7.054]], "Si": [[3.895, 3.613, 1.147], [11.072, 8.399, 2.242], [10.954, 9.808, 8.561], [0.772, 4.511, 9.737], [7.772, 0.409, 3.568], [5.363, 10.364, 8.507], [9.613, 0.534, 0.271], [6.726, 5.49, 6.566], [8.972, 6.342, 6.84], [7.515, 3.492, 5.614], [11.24, 10.815, 5.753], [6.426, 0.997, 10.417], [3.007, 11.044, 11.09], [1.715, 5.396, 7.188], [7.239, 0.315, 5.946], [4.097, 7.0, 9.596], [2.315, 0.96, 4.856], [11.153, 5.58, 3.154], [7.266, 3.778, 3.299], [10.627, 3.334, 2.407], [2.393, 4.105, 3.45], [7.314, 9.645, 2.57], [6.394, 10.16, 10.692], [3.889, 3.525, 5.751], [6.778, 9.69, 6.741], [9.894, 11.086, 3.917], [0.848, 3.386, 0.831], [1.161, 7.458, 9.266], [1.232, 8.457, 6.624], [6.68, 2.593, 0.62], [9.426, 2.803, 6.774], [1.936, 6.751, 4.524], [7.263, 6.363, 10.89], [8.197, 3.156, 8.778], [5.962, 2.611, 8.754], [5.335, 2.507, 2.617], [8.415, 10.033, 0.554], [8.601, 2.116, 1.941], [4.665, 5.226, 8.087], [10.76, 4.678, 7.317], [3.498, 9.921, 5.393], [8.669, 1.057, 9.713], [6.061, 6.462, 4.501], [9.155, 0.509, 7.435], [3.097, 9.627, 8.492], [0.721, 6.444, 0.401], [0.327, 0.392, 11.245], [9.855, 7.672, 10.572], [6.271, 8.015, 9.647], [1.124, 8.823, 3.872], [9.573, 6.73, 4.567], [5.885, 4.492, 10.868], [5.246, 8.374, 5.58], [9.401, 4.605, 10.048], [5.804, 2.185, 6.466], [9.27, 8.856, 3.603], [7.673, 7.573, 1.29], [4.679, 4.657, 3.863], [7.875, 6.071, 3.11], [8.152, 8.238, 8.039]]}}, "structure_relaxed_by_dft": {"cubic_cell_side_angstrom": 11.538, "positions_angstrom": {"C": [[1.895, 0.335, 2.11], [0.553, 10.649, 9.831], [2.553, 6.883, 0.573], [3.85, 0.172, 5.522], [3.647, 9.449, 2.659], [2.199, 11.41, 3.34], [3.531, 6.066, 11.207], [1.643, 11.139, 0.848], [2.073, 10.908, 9.428], [4.578, 5.277, 0.472], [1.214, 2.09, 11.021], [0.928, 0.604, 6.054], [2.353, 2.837, 4.836], [2.596, 9.965, 3.658], [1.514, 2.778, 9.643]], "H": [[4.504, 10.136, 2.622], [4.097, 0.437, 6.548], [3.921, 9.894, 11.274], [5.03, 0.285, 8.171], [11.301, 9.232, 1.058], [4.6, 7.603, 6.731], [11.19, 2.533, 3.554], [2.705, 7.959, 0.437], [0.582, 9.781, 10.521], [2.955, 5.28, 10.704], [10.773, 11.352, 2.766], [2.163, 0.337, 8.917], [3.895, 0.721, 11.116], [9.64, 3.918, 11.393], [8.923, 9.638, 9.767], [0.321, 1.514, 6.166], [3.835, 2.826, 11.487], [1.772, 1.413, 2.053], [4.032, 8.458, 2.922], [2.208, 1.808, 11.393], [1.458, 3.103, 5.418], [1.38, 10.098, 1.054], [1.024, 2.263, 8.805], [3.414, 6.695, 4.285], [4.664, 0.438, 4.84], [3.259, 9.385, 1.647], [2.595, 2.753, 9.456], [1.372, 0.409, 7.038], [2.815, 6.681, 1.622], [5.074, 5.906, 1.227]], "N": [[2.774, 8.137, 9.307], [2.582, 9.477, 6.816], [10.303, 10.734, 7.245], [1.544, 5.831, 8.862], [10.801, 4.467, 9.064], [1.643, 6.834, 6.223], [9.503, 8.928, 9.264], [8.965, 6.197, 10.284], [0.316, 9.241, 5.384], [9.018, 8.355, 0.344], [0.048, 7.418, 10.619], [5.132, 4.057, 9.358], [0.328, 8.429, 8.077], [2.29, 3.629, 1.814], [1.252, 5.368, 3.806], [11.279, 6.694, 1.794], [0.674, 4.824, 11.409], [3.322, 4.605, 7.058]], "Si": [[3.922, 3.653, 1.192], [11.044, 8.393, 2.241], [10.943, 9.817, 8.557], [0.812, 4.507, 9.738], [7.692, 0.433, 3.494], [5.369, 10.391, 8.411], [9.635, 0.527, 0.279], [6.707, 5.545, 6.613], [8.99, 6.359, 6.842], [7.452, 3.543, 5.671], [11.21, 10.819, 5.74], [6.331, 1.024, 10.516], [3.014, 11.061, 11.083], [1.722, 5.405, 7.191], [7.191, 0.306, 5.908], [4.088, 7.015, 9.605], [2.308, 0.965, 4.849], [11.159, 5.57, 3.16], [7.291, 3.722, 3.355], [10.652, 3.334, 2.397], [2.402, 4.112, 3.457], [7.275, 9.621, 2.491], [6.559, 10.227, 10.479], [3.882, 3.501, 5.761], [6.78, 9.667, 6.69], [9.84, 11.08, 3.912], [0.87, 3.399, 0.837], [1.157, 7.475, 9.262], [1.207, 8.459, 6.612], [6.658, 2.615, 0.666], [9.389, 2.788, 6.752], [1.953, 6.778, 4.516], [7.302, 6.311, 10.906], [8.203, 3.08, 8.795], [5.944, 2.604, 8.787], [5.35, 2.474, 2.7], [8.449, 10.033, 0.495], [8.612, 2.155, 1.909], [4.656, 5.235, 8.121], [10.749, 4.642, 7.329], [3.487, 9.917, 5.377], [8.587, 0.958, 9.742], [6.016, 6.456, 4.523], [9.099, 0.491, 7.425], [3.094, 9.64, 8.47], [0.72, 6.451, 0.401], [0.337, 0.404, 11.23], [9.854, 7.64, 10.559], [6.257, 7.982, 9.76], [1.104, 8.843, 3.852], [9.545, 6.746, 4.563], [5.907, 4.499, 10.908], [5.221, 8.356, 5.583], [9.423, 4.541, 10.058], [5.772, 2.172, 6.487], [9.228, 8.863, 3.563], [7.697, 7.524, 1.297], [4.69, 4.632, 3.872], [7.832, 6.046, 3.157], [8.131, 8.215, 8.05]]}}, "run_times": ["melt and quenches on learned NEPs in LAMMPS, and an anneal on PET-MAD-S 1.6, 6 runs (118 to 123 atoms): 3,126 to 3,483 s each on 4 vCPUs (Intel Xeon).", "r²SCAN+rVV10 relaxation in VASP, 5 runs (118 to 123 atoms): 382 to 740 s each on 16 vCPUs (AMD EPYC, Intel Xeon).", "r²SCAN response to a field in VASP, with no result: 55 s on 16 vCPUs (Intel Xeon).", "r²SCAN+rVV10 elastic constants in VASP, 5 runs (118 to 123 atoms): 583 to 1,111 s each on 16 vCPUs (AMD EPYC, Intel Xeon).", "HSE06 levels in VASP, 3 runs (118 atoms): 94 to 127 s each on 16 vCPUs (AMD EPYC, Intel Xeon).", "r²SCAN optical spectrum in VASP, 3 runs (118 atoms): 544 to 735 s each on 16 vCPUs (AMD EPYC, Intel Xeon).", "r²SCAN response to a field in VASP, 2 runs (118 atoms): 1,307 to 1,913 s each on 16 vCPUs (AMD EPYC).", "r²SCAN+rVV10 force constants in VASP, 2 runs (118 atoms): 460 to 540 s each on 16 vCPUs (AMD EPYC, Intel Xeon)."]}